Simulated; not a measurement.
{"formula": "SmAlO3", "space_group": "Pnma", "property": "phonon spectrum", "method": {"name": "harmonic phonons by finite displacements in r²SCAN", "program": "Our DFT code for the forces and phonopy 4.13 for the interpolation, with our own scripts for the force constants and sums", "known_error": "In our tests of r²SCAN on insulators without moments, the highest optical frequency at Γ, without any longitudinal shift, was typically 1.3% from the measured one (91 crystals) and the entropy at 298 K 1.2% (62), with nine in ten within about 6 and 4%, but one soft polar mode was 30% too low."}, "notes": ["The force constants are from frozen waves at 8 distinct wavevectors, on a superlattice that is at least 10 Å across.", "The LO–TO splitting is from Born charges and ε∞ found by perturbation theory in our DFT code with r²SCAN.", "The sums over the modes are given whether or not the crystal survives to each temperature, and leave out anharmonicity and thermal expansion.", "The sums also lack the part of the 4f electrons that are held in the core.", "An instability between the calculated wavevectors could be missed, as could a weak one to a uniform strain.", "The Debye temperature is that of a Debye spectrum with the same mean frequency, and can lie far from the usual one, which rests on the sound waves.", "The dispersion's lines are in the reciprocal axes of the conventional cell, and run from Γ up to the wave that doubles the primitive cell. A point with * is interpolated, which is least sure for the lowest branches, and can make a real mode imaginary. At ζ = 0 the longitudinal modes have their shift for that direction.", "Wavevectors q are in the reciprocal axes of the conventional cell.", "Our tests of these vibrations against measurement had no crystal with a partly filled 4f shell in the core.", "The remaining notes are on the crystal's structure and ground state.", "Sm is calculated as trivalent, with its 4f electrons held in the core, so their moment and levels are left out. Its PAW file is pslibrary's, regenerated with an added f projector that was set by agreement with VASP.", "Sm's empty 4f level may really lie below the conduction band, and narrow the gap.", "The gap in r²SCAN is usually too narrow, unless a real 4f level lies inside it."], "structure": {"cell": {"a": 5.291, "b": 7.47, "c": 5.283}, "sites": [["Sm", "4c", 0.0292, 0.25, 0.4927], ["Al", "4a", 0, 0, 0], ["O", "4c", 0.4896, 0.25, 0.568], ["O", "8d", 0.2229, 0.5364, 0.7237]], "relaxed_in": "r²SCAN", "starting_structure": "a measured one from the Crystallography Open Database"}, "values": {"has_imaginary_modes": false, "highest_frequency_cm-1": 761, "optical_frequencies_at_gamma_cm-1": [83, 97, 115, 126, 137, 146, 149, 151, 159, 193, 195, 197, 205, 213, 221, 254, 260, 306, 324, 326, 351, 353, 359, 366, 388, 393, 400, 407, 419, 432, 434, 434, 439, 441, 453, 479, 481, 488, 492, 497, 499, 503, 515, 531, 552, 555, 575, 617, 632, 644, 650, 655, 659, 668, 676, 731, 760], "frequencies_at_zone_boundary_cm-1": {"q = (0, 1/2, 0)": [72, 72, 86, 86, 124, 124, 127, 127, 139, 139, 149, 149, 192, 192, 231, 231, 232, 232, 254, 254, 300, 300, 333, 333, 363, 363, 377, 377, 397, 397, 430, 430, 433, 433, 447, 447, 462, 462, 465, 465, 487, 487, 532, 532, 543, 543, 546, 546, 552, 552, 616, 616, 639, 639, 665, 665, 720, 720, 755, 755], "q = (1/2, 0, 1/2)": [83, 83, 98, 98, 112, 112, 124, 124, 125, 125, 159, 159, 254, 254, 254, 254, 258, 258, 342, 342, 346, 346, 357, 357, 360, 360, 368, 368, 374, 374, 406, 406, 418, 418, 420, 420, 439, 439, 449, 449, 484, 484, 543, 543, 544, 544, 573, 573, 623, 623, 643, 643, 645, 645, 667, 667, 677, 677, 724, 724], "q = (0, 0, 1/2)": [87, 87, 100, 100, 107, 107, 124, 124, 140, 140, 146, 146, 229, 229, 241, 241, 257, 257, 276, 276, 290, 290, 327, 327, 354, 354, 359, 359, 393, 393, 429, 429, 449, 449, 455, 455, 458, 458, 475, 475, 491, 491, 495, 495, 537, 537, 568, 568, 584, 584, 607, 607, 634, 634, 637, 637, 743, 743, 751, 751], "q = (0, 1/2, 1/2)": [93, 93, 104, 104, 114, 114, 123, 123, 130, 130, 136, 136, 226, 226, 242, 242, 262, 262, 264, 264, 288, 288, 303, 303, 370, 370, 376, 376, 403, 403, 430, 430, 431, 431, 452, 452, 475, 475, 477, 477, 485, 485, 491, 491, 568, 568, 578, 578, 580, 580, 590, 590, 613, 613, 618, 618, 754, 754, 758, 758], "q = (1/2, 0, 0)": [94, 94, 99, 99, 112, 112, 132, 132, 141, 141, 142, 142, 244, 244, 244, 244, 267, 267, 270, 270, 305, 305, 336, 336, 372, 372, 383, 383, 388, 388, 430, 430, 438, 438, 450, 450, 453, 453, 491, 491, 493, 493, 499, 499, 536, 536, 580, 580, 587, 587, 607, 607, 611, 611, 636, 636, 737, 737, 745, 745], "q = (1/2, 1/2, 1/2)": [95, 95, 95, 95, 115, 115, 115, 115, 145, 145, 145, 145, 268, 268, 268, 268, 298, 298, 298, 298, 317, 317, 317, 317, 372, 372, 372, 372, 391, 391, 391, 391, 427, 427, 427, 427, 481, 481, 481, 481, 489, 489, 489, 489, 558, 558, 558, 558, 625, 625, 625, 625, 642, 642, 642, 642, 720, 720, 720, 720], "q = (1/2, 1/2, 0)": [99, 99, 99, 99, 113, 113, 113, 113, 140, 140, 140, 140, 237, 237, 237, 237, 257, 257, 257, 257, 341, 341, 341, 341, 371, 371, 371, 371, 416, 416, 416, 416, 432, 432, 432, 432, 482, 482, 482, 482, 497, 497, 497, 497, 575, 575, 575, 575, 591, 591, 591, 591, 597, 597, 597, 597, 752, 752, 752, 752]}, "dispersion_cm-1": {"(ζ, 0, 0)": {"ζ = 0": [0, 0, 0, 83, 97, 115, 126, 140, 146, 149, 151, 159, 195, 197, 205, 213, 221, 254, 260, 274, 306, 325, 326, 351, 353, 359, 369, 388, 393, 400, 407, 419, 432, 434, 434, 441, 453, 479, 481, 488, 492, 497, 499, 503, 515, 531, 552, 553, 575, 596, 617, 632, 650, 655, 659, 668, 676, 731, 740, 760], "ζ = 1/4*": [57, 67, 72, 100, 114, 119, 125, 134, 138, 143, 148, 159, 210, 220, 223, 229, 233, 256, 275, 305, 307, 323, 324, 324, 359, 360, 366, 386, 392, 406, 409, 411, 435, 438, 454, 456, 468, 471, 476, 477, 494, 501, 513, 516, 518, 526, 539, 549, 587, 600, 601, 622, 636, 639, 646, 658, 710, 733, 739, 759], "ζ = 1/2": [94, 94, 99, 99, 112, 112, 132, 132, 141, 141, 142, 142, 244, 244, 244, 244, 267, 267, 270, 270, 305, 305, 336, 336, 372, 372, 383, 383, 388, 388, 430, 430, 438, 438, 450, 450, 453, 453, 491, 491, 493, 493, 499, 499, 536, 536, 580, 580, 587, 587, 607, 607, 611, 611, 636, 636, 737, 737, 745, 745]}, "(0, ζ, 0)": {"ζ = 0": [0, 0, 0, 83, 97, 115, 126, 137, 146, 149, 151, 159, 193, 195, 197, 213, 221, 254, 260, 275, 306, 324, 326, 351, 353, 359, 366, 388, 393, 400, 407, 419, 432, 434, 439, 441, 453, 479, 481, 488, 492, 493, 499, 503, 515, 531, 552, 555, 575, 605, 617, 633, 644, 655, 659, 668, 676, 731, 742, 760], "ζ = 1/4*": [47, 49, 72, 83, 101, 113, 128, 138, 143, 144, 149, 159, 183, 210, 212, 213, 218, 248, 250, 279, 300, 318, 324, 343, 353, 362, 376, 382, 383, 403, 413, 430, 432, 440, 442, 442, 452, 473, 482, 482, 482, 491, 502, 518, 526, 534, 548, 551, 568, 595, 608, 634, 635, 644, 657, 673, 694, 737, 742, 760], "ζ = 1/2": [72, 72, 86, 86, 124, 124, 127, 127, 139, 139, 149, 149, 192, 192, 231, 231, 232, 232, 254, 254, 300, 300, 333, 333, 363, 363, 377, 377, 397, 397, 430, 430, 433, 433, 447, 447, 462, 462, 465, 465, 487, 487, 532, 532, 543, 543, 546, 546, 552, 552, 616, 616, 639, 639, 665, 665, 720, 720, 755, 755]}, "(0, 0, ζ)": {"ζ = 0": [0, 0, 0, 83, 97, 115, 127, 137, 146, 149, 151, 159, 193, 195, 197, 205, 221, 254, 260, 282, 306, 324, 327, 351, 353, 359, 366, 392, 393, 400, 407, 419, 432, 434, 434, 439, 443, 479, 481, 488, 490, 497, 499, 503, 515, 531, 552, 555, 575, 617, 632, 638, 644, 650, 655, 659, 668, 731, 754, 760], "ζ = 1/4*": [55, 67, 89, 102, 102, 102, 125, 133, 142, 143, 147, 157, 205, 209, 212, 218, 230, 263, 273, 296, 299, 314, 316, 328, 339, 358, 361, 382, 389, 415, 416, 431, 437, 437, 440, 455, 456, 460, 481, 484, 490, 493, 505, 514, 519, 522, 532, 564, 591, 611, 616, 627, 629, 639, 643, 646, 719, 735, 751, 760], "ζ = 1/2": [87, 87, 100, 100, 107, 107, 124, 124, 140, 140, 146, 146, 229, 229, 241, 241, 257, 257, 276, 276, 290, 290, 327, 327, 354, 354, 359, 359, 393, 393, 429, 429, 449, 449, 455, 455, 458, 458, 475, 475, 491, 491, 495, 495, 537, 537, 568, 568, 584, 584, 607, 607, 634, 634, 637, 637, 743, 743, 751, 751]}}, "density_of_states": {"bin_width_cm-1": 40, "percent_of_modes": [0, 1, 9, 10, 0, 4, 7, 5, 6, 6, 8, 9, 7, 5, 5, 9, 2, 1, 6, 0]}, "mean_frequency_cm-1": 392, "mean_frequency_by_element_cm-1": {"Sm": 139, "Al": 436, "O": 462}, "debye_temperature_of_the_mean_frequency_K": 753, "widest_gap_cm-1": 18, "branch_groups": [{"branches": 12, "range_cm-1": [0, 164], "kinetic_energy_percent": {"Sm": 90}}, {"branches": 48, "range_cm-1": [182, 761], "kinetic_energy_percent": {"O": 73, "Al": 24}}], "zero_point_energy_meV_per_atom": 73.0, "vibrational_free_energy_meV_per_atom": {"50 K": 73, "100 K": 72, "200 K": 64, "298 K": 50, "600 K": -28, "1000 K": -185}, "vibrational_entropy_J_per_K_mol_atoms": {"50 K": 1.0, "100 K": 3.8, "200 K": 10.6, "298 K": 17.0, "600 K": 31.6, "1000 K": 43.6}, "isochoric_heat_capacity_J_per_K_mol_atoms": {"50 K": 2.3, "100 K": 6.3, "200 K": 13.8, "298 K": 18.2, "600 K": 22.9, "1000 K": 24.2}, "isochoric_specific_heat_at_298_K_J_per_g_K": 0.404, "mean_on_site_force_constant_N_per_m": {"Sm": 226, "Al": 328, "O": 226}, "rms_displacement_along_one_axis_at_298_K_Å": {"Sm": 0.062, "Al": 0.055, "O": 0.069}, "rms_displacement_along_one_axis_at_0_K_Å": {"Sm": 0.031, "Al": 0.041, "O": 0.052}, "rms_displacement_by_axis_at_298_K_Å": {"Sm": {"a": 0.066, "b": 0.06, "c": 0.061}, "Al": {"a": 0.056, "b": 0.055, "c": 0.055}, "O": {"a": 0.071, "b": 0.068, "c": 0.068}}}, "ground_state": {"method": "r²SCAN", "program": "our DFT code", "energy_above_hull_meV_per_atom": 0, "magnetic_order_without_4f_moments": "none"}, "notes_on_the_results": {"notes": ["The optical frequencies at Γ are without the shift of the longitudinal modes, which takes none above the highest.", "The zone's boundary is listed only where a wave doubles the cell. The softest mode there has 85% of its kinetic energy on Sm and 12% on O, and moves the atoms mostly along a. Sm moves furthest."]}, "run_times": {"this_property": ["Our DFT code, r²SCAN single point, 21 runs (20 atoms, 64 k-points): 18 to 29 s each on 4 vCPUs (AMD EPYC), summing to 8.9 min.", "Our DFT code, r²SCAN single point, 60 runs (40 atoms, 32 k-points): 11 to 31 s each on 16 vCPUs, summing to 18 min.", "Our DFT code, r²SCAN DFPT permittivity and Born charges with their ground state (20 atoms, 54 k-points): 36 s on 16 vCPUs (AMD EPYC).", "phonopy, phonon spectrum and thermal properties from given force constants (20 atoms): 4 s on 4 vCPUs (AMD EPYC).", "phonopy, phonon density of states from given force constants (20 atoms): 2 s on 4 vCPUs (AMD EPYC).", "phonopy, phonon dispersion from given force constants (20 atoms): 1 s on 4 vCPUs (AMD EPYC).", "Together these used 5.4 vCPU-hours."]}}